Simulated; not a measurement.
{"formula": "CaLaPS", "space_group": "R3m", "property": "spin–orbit splittings at the band edges", "method": {"name": "r²SCAN with spin–orbit coupling", "program": "dft", "known_error": "In our tests on 11 semiconductors with no atom heavier than tellurium, r²SCAN's split-off energies were typically 5% under the measured ones (in Carrier and Wei, arXiv:cond-mat/0403409), while its gaps are usually too narrow, and its spin splittings have had only one test against measurement (Sakano et al., arXiv:1205.3005)."}, "notes": ["The bands, and so the gap, were made self-consistent with spin–orbit coupling, with no atom moved.", "Coordinates of k are in the reciprocal axes of the conventional cell.", "The remaining notes are on the crystal's structure and ground state.", "The gap in r²SCAN+rVV10 is typically 20 to 30% too narrow, by our tests."], "values": {"r²SCAN_gap_without_the_coupling_eV": 1.13, "r²SCAN_gap_with_the_coupling_eV": 1.11, "valence_top_at": "Γ", "conduction_bottom_at": "zone-boundary point k = (0, 0.5, 1)", "valence_spin_splitting_meV": 0, "valence_spin_splitting_coefficient_α_eV_Å": "under 0.05", "conduction_spin_splitting_meV": 0, "conduction_spin_splitting_coefficient_α_eV_Å": 0.09}, "structure": {"cell": {"a": 4.196, "c": 20.209}, "sites": [["Ca", "3a", 0, 0, 0], ["La", "3a", 0, 0, 0.4949], ["P", "3a", 0, 0, 0.7492], ["S", "3a", 0, 0, 0.2504]], "relaxed_in": "r²SCAN+rVV10", "starting_structure": "a calculated one from the Alexandria database"}, "ground_state": {"method": "r²SCAN+rVV10", "program": "dft", "energy_above_hull_meV_per_atom": 77, "magnetic_order": "none"}, "notes_on_the_results": {"notes": ["Without the coupling, the valence edge at Γ has three levels within 241 meV. With it, the second pair of levels there lies 38 meV lower than the first, and the third 266 meV lower. The closest fit to one threefold level has a split-off energy of 64 meV. That doesn't count as a value, since unrelated levels can fit an energy so far under their spread by chance.", "Without the coupling, the conduction edge isn't a threefold level that lies clear of the other bands, so it gets no split-off energy.", "Spins at the valence edge: the band's two branches lie within 1 meV of each other. Near Γ they have no splitting that is linear in k, or one with a coefficient under 0.05 eV Å.", "Spins at the conduction edge: the band's two branches lie within 1 meV of each other. Near the zone-boundary point k = (0, 0.5, 1) they part by 2αk, with a linear coefficient α of 0.09 eV Å along [1 0 0] and next to nothing across it. The spins keep mostly to one axis, roughly along [1 3 −1]. Their component along it makes up 99% of their squared length, with each direction of k weighted by its splitting squared. The points that are equivalent to it, or nearly, have other axes, and over them all the share is 36%. Rashba's pattern makes up 53% of the spins' squared length, with the same weights."]}, "run_times": {"this_property": ["r²SCAN single point, 2 runs (4 atoms): 5 s (108 k-points) and 7 s (392 k-points) on 4 vCPUs (AMD EPYC).", "r²SCAN single point with band energies, 2 runs (4 atoms, 108 k-points): 6 s (bands at 8 k-points) and 9 s (bands at 68 k-points) on 4 vCPUs (AMD EPYC).", "r²SCAN+SOC single point with band energies (4 atoms, 108 k-points, with a search for the band edges over many further k-points): 11 s on 16 vCPUs (AMD EPYC).", "Together these used 4.7 vCPU-minutes."]}}